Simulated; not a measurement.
{"material": "amorphous La₀.₈Mg₀.₂O₁.₀₂N₀.₂₅ on GaN", "family": "amorphous insulators on GaN and silicon carbide", "design": {"channel": "GaN", "host": "La", "guest": "Mg", "share": 0.2, "nitrogen": 0.2}, "what": "one cell of amorphous La₀.₈Mg₀.₂O₁.₀₂N₀.₂₅", "formula": "La32Mg8N10O41", "method": "Quenched from the melt with the learned potential PET-MAD, which also gave the vibrations, and relaxed with its cell in r²SCAN (our DFT code). The gap with vibrations is from one snapshot, so its difference from the gap at rest is noisy. A gap is at Γ. It passes over one filled level for every 20 anions, and up to as many empty ones that are spread over fewer than ten atoms. The optical permittivity is from r²SCAN in VASP.", "check_against_measurements": {"summary": "Barriers for holes were compared with 18 photoemission values from three groups, mostly of simple oxides on GaN. A change of insulator within one group's values was 0.63 eV off, against 1.03 eV for predicting no change, but among the metal oxides alone it was hardly better than predicting no change. Barriers for electrons failed the same check (1.6 eV off, no better than no change), and oxynitrides, the interface's own dipole and the other properties are unchecked.", "properties": {"barrier for holes": {"bar": "missed, with an error in a change of 0.63 eV, where 0.5 was allowed and predicting no change gives 1.03", "least_change_taken_as_resolved": "0.65 eV"}}, "failed": {"barrier for electrons": "an error in a change of 1.63 eV, against a bar of 0.50 and 1.60 for predicting no change"}}, "known_limit": "Against 12 measured cases on GaN and SiC, ten of this method's conduction edges were within about 0.8 eV, as often high as low. MgO's was about 3 eV too low, and that of an oxide of Al and Ti 1.5 eV too high. So a change in the barrier for electrons between insulators was no better than predicting none.", "caveats": ["By our own rule, a cell is partly crystallised if its cations' strongest Bragg peak is over half a perfect crystal's. Glassy ones have 0.15 to 0.4 of it, and some lie between.", "The hybrid's gaps of these glasses can miss those of real films by about 2 eV either way. Silica's is 9.9 eV against a measured 8.9 (Afanas'ev and Stesmans, 2000), and MgO's barriers on GaN are 2.3 eV for holes and 0.1 for electrons, against a measured 1.2 and 2.8 (Supardan and colleagues, 2019)."], "quench_ps": 14.7, "partly_crystallised": false, "density_g_cm3": 5.842, "optical_permittivity_zz": 4.769, "gap_ev": {"r2scan": 2.622, "hse06": 3.43, "dielectric_dependent_pbe0": 3.862, "dielectric_dependent_pbe0_with_vibrations": 3.514}, "cations": {"La": {"anions_around": 6.062, "median_bond_angstrom": 2.485}, "Mg": {"anions_around": 4.125, "median_bond_angstrom": 2.036}}, "largest_force_left_ev_angstrom": 0.017, "structure_from_learned_potential": {"lattice_angstrom": [[11.511, 0.0, 0.0], [0.0, 11.511, 0.0], [0.0, 0.0, 11.511]], "sites_fractional": [["Mg", 0.0988, 0.8452, 0.5585], ["La", 0.6608, 0.8055, 0.3569], ["Mg", 0.0416, 0.5788, 0.8726], ["N", 0.9825, 0.9412, 0.6449], ["La", 0.758, 0.5839, 0.8832], ["Mg", 0.5663, 0.008, 0.5465], ["O", 0.9171, 0.5051, 0.7789], ["O", 0.1894, 0.4385, 0.4428], ["La", 0.9719, 0.3806, 0.081], ["Mg", 0.2979, 0.327, 0.1195], ["La", 0.3943, 0.4823, 0.3291], ["La", 0.2157, 0.5796, 0.6483], ["N", 0.9413, 0.6941, 0.9586], ["N", 0.6595, 0.0359, 0.6975], ["La", 0.8588, 0.6526, 0.5767], ["La", 0.7918, 0.1607, 0.8251], ["O", 0.0199, 0.2296, 0.8623], ["La", 0.3389, 0.841, 0.4238], ["N", 0.4979, 0.4071, 0.4948], ["O", 0.9263, 0.5206, 0.4258], ["O", 0.5563, 0.5085, 0.9531], ["O", 0.3341, 0.6357, 0.47], ["La", 0.6615, 0.3172, 0.5896], ["Mg", 0.8792, 0.6779, 0.1219], ["O", 0.1154, 0.9475, 0.896], ["La", 0.4807, 0.1328, 0.7893], ["La", 0.4972, 0.1673, 0.3291], ["O", 0.4332, 0.7018, 0.7515], ["O", 0.4569, 0.9582, 0.8863], ["Mg", 0.5337, 0.4294, 0.804], ["O", 0.3328, 0.2824, 0.2802], ["La", 0.7947, 0.1864, 0.2637], ["La", 0.3289, 0.5725, 0.9273], ["O", 0.66, 0.0437, 0.4039], ["La", 0.5942, 0.8377, 0.7695], ["O", 0.7787, 0.3135, 0.4257], ["N", 0.3472, 0.0253, 0.3002], ["La", 0.0808, 0.1077, 0.6853], ["O", 0.8402, 0.8296, 0.4574], ["O", 0.6953, 0.6268, 0.4677], ["O", 0.8138, 0.5172, 0.1211], ["N", 0.7981, 0.8197, 0.1981], ["La", 0.7326, 0.4874, 0.3151], ["La", 0.7022, 0.9264, 0.0646], ["O", 0.3353, 0.7612, 0.0369], ["O", 0.6484, 0.7616, 0.958], ["N", 0.6212, 0.2742, 0.8307], ["O", 0.063, 0.6752, 0.5686], ["O", 0.1381, 0.8139, 0.3933], ["La", 0.8299, 0.0254, 0.5403], ["O", 0.1518, 0.2365, 0.0909], ["La", 0.176, 0.1341, 0.2927], ["La", 0.4024, 0.9724, 0.1034], ["O", 0.1339, 0.3824, 0.6826], ["O", 0.2851, 0.1641, 0.7208], ["O", 0.6476, 0.4951, 0.6945], ["O", 0.8421, 0.2195, 0.0613], ["O", 0.569, 0.0992, 0.127], ["O", 0.5371, 0.8514, 0.18], ["La", 0.3137, 0.3239, 0.568], ["La", 0.2188, 0.3008, 0.8684], ["O", 0.5317, 0.8391, 0.5285], ["O", 0.0325, 0.6898, 0.2015], ["La", 0.1028, 0.6098, 0.3724], ["La", 0.524, 0.6083, 0.576], ["La", 0.2867, 0.8569, 0.7941], ["La", 0.024, 0.0853, 0.0168], ["N", 0.1806, 0.6795, 0.8242], ["La", 0.5796, 0.304, 0.0416], ["O", 0.364, 0.437, 0.7609], ["O", 0.4592, 0.1437, 0.5507], ["O", 0.1396, 0.4648, 0.9612], ["La", 0.1284, 0.7788, 0.0481], ["O", 0.3578, 0.4921, 0.1238], ["O", 0.8517, 0.992, 0.9329], ["La", 0.522, 0.6661, 0.0963], ["O", 0.9416, 0.08, 0.3587], ["O", 0.9658, 0.3125, 0.2623], ["N", 0.2596, 0.9117, 0.5988], ["Mg", 0.9752, 0.3538, 0.7408], ["N", 0.8972, 0.2222, 0.6424], ["La", 0.9681, 0.8816, 0.2993], ["O", 0.3878, 0.2584, 0.9845], ["La", 0.991, 0.3283, 0.464], ["O", 0.7678, 0.7357, 0.7415], ["O", 0.1049, 0.9631, 0.1549], ["Mg", 0.305, 0.072, 0.5632], ["O", 0.558, 0.6076, 0.2791], ["O", 0.624, 0.325, 0.2363], ["La", 0.9349, 0.8448, 0.8199], ["O", 0.1759, 0.173, 0.4994]]}, "structure_after_r2scan": {"lattice_angstrom": [[11.533, 0.015, 0.136], [0.015, 11.314, 0.163], [0.136, 0.163, 11.844]], "sites_fractional": [["Mg", 0.0962, 0.8457, 0.562], ["La", 0.6631, 0.8243, 0.345], ["Mg", 0.0608, 0.5647, 0.9016], ["N", 0.9747, 0.9413, 0.6447], ["La", 0.7732, 0.5833, 0.912], ["Mg", 0.5652, 0.0001, 0.5435], ["O", 0.9311, 0.4515, 0.869], ["O", 0.1713, 0.4189, 0.4138], ["La", 0.975, 0.3673, 0.0714], ["Mg", 0.2742, 0.3373, 0.1061], ["La", 0.3862, 0.4801, 0.3151], ["La", 0.221, 0.5952, 0.6625], ["N", 0.9545, 0.6863, 0.9752], ["N", 0.6582, 0.0359, 0.689], ["La", 0.8461, 0.6642, 0.5668], ["La", 0.7925, 0.1656, 0.8168], ["O", 0.0415, 0.2165, 0.8579], ["La", 0.337, 0.8367, 0.426], ["N", 0.483, 0.3995, 0.4743], ["O", 0.9173, 0.5162, 0.4418], ["O", 0.5672, 0.5187, 0.935], ["O", 0.3157, 0.6258, 0.4699], ["La", 0.6358, 0.3008, 0.5742], ["Mg", 0.8751, 0.7061, 0.1302], ["O", 0.1191, 0.9328, 0.8991], ["La", 0.4845, 0.1293, 0.7845], ["La", 0.4937, 0.1679, 0.3276], ["O", 0.4394, 0.7074, 0.7528], ["O", 0.4661, 0.9541, 0.8855], ["Mg", 0.5484, 0.433, 0.7945], ["O", 0.3313, 0.278, 0.2589], ["La", 0.7833, 0.182, 0.2531], ["La", 0.3539, 0.58, 0.9284], ["O", 0.6589, 0.0391, 0.4017], ["La", 0.6041, 0.8263, 0.7789], ["O", 0.7614, 0.2926, 0.4297], ["N", 0.3544, 0.0175, 0.3014], ["La", 0.08, 0.1034, 0.6857], ["O", 0.8408, 0.8402, 0.4494], ["O", 0.6933, 0.637, 0.4523], ["O", 0.7511, 0.5828, 0.1309], ["N", 0.8145, 0.8725, 0.1886], ["La", 0.7309, 0.4834, 0.3139], ["La", 0.7053, 0.9514, 0.0515], ["O", 0.3421, 0.755, 0.0433], ["O", 0.666, 0.7727, 0.9584], ["N", 0.6147, 0.2677, 0.8421], ["O", 0.0548, 0.6745, 0.582], ["O", 0.1353, 0.8205, 0.4014], ["La", 0.8288, 0.0329, 0.5394], ["O", 0.1254, 0.2363, 0.1149], ["La", 0.1844, 0.1326, 0.2924], ["La", 0.4045, 0.9707, 0.1067], ["O", 0.1374, 0.4009, 0.687], ["O", 0.286, 0.1601, 0.7171], ["O", 0.6399, 0.4831, 0.6613], ["O", 0.8555, 0.1969, 0.0619], ["O", 0.5655, 0.1059, 0.1281], ["O", 0.5501, 0.854, 0.1693], ["La", 0.294, 0.3294, 0.5547], ["La", 0.2325, 0.304, 0.8555], ["O", 0.5298, 0.8336, 0.5123], ["O", 0.0232, 0.6986, 0.2189], ["La", 0.0934, 0.6086, 0.3878], ["La", 0.521, 0.6048, 0.5522], ["La", 0.2925, 0.8609, 0.7991], ["La", 0.0256, 0.0739, 0.0137], ["N", 0.1865, 0.6756, 0.8355], ["La", 0.5476, 0.3121, 0.0445], ["O", 0.3744, 0.4373, 0.7602], ["O", 0.459, 0.1383, 0.5443], ["O", 0.1721, 0.4549, 0.9899], ["La", 0.1358, 0.7725, 0.0579], ["O", 0.3962, 0.4731, 0.1099], ["O", 0.8599, 0.9914, 0.9099], ["La", 0.5498, 0.6613, 0.1048], ["O", 0.9487, 0.1087, 0.3602], ["O", 0.9002, 0.3575, 0.2483], ["N", 0.2596, 0.901, 0.6063], ["Mg", 0.9846, 0.3517, 0.7475], ["N", 0.906, 0.228, 0.6434], ["La", 0.9779, 0.8986, 0.3008], ["O", 0.3666, 0.2413, 0.9883], ["La", 0.9722, 0.3162, 0.4505], ["O", 0.7825, 0.7146, 0.7511], ["O", 0.1231, 0.9617, 0.1531], ["Mg", 0.307, 0.0669, 0.5697], ["O", 0.5347, 0.6182, 0.2934], ["O", 0.6244, 0.3277, 0.2277], ["La", 0.9482, 0.8323, 0.8197], ["O", 0.1816, 0.1662, 0.5002]]}, "run_times": ["r²SCAN and HSE06 on the channel's crystal in our DFT code (4 atoms): 11 s on 16 vCPUs (Intel Xeon).", "melt, quench and vibrations of the glass with PET-MAD, 6 runs (91 atoms): 867 to 961 s each on 4 vCPUs (Intel Xeon).", "r²SCAN relaxation of the glass in our DFT code, 6 runs (91 atoms): 264 to 582 s each on 16 vCPUs (Intel Xeon).", "levels of the glass in our DFT code, once with HSE06 and twice with dielectric-dependent PBE0, 6 runs (91 atoms): 442 to 531 s each on 16 vCPUs (Intel Xeon).", "melt and quench of the insulator on the channel with PET-MAD, 10 runs (278 atoms): 821 to 1,419 s each on 16 vCPUs (AMD EPYC, Intel Xeon).", "r²SCAN relaxation of the stack in our DFT code, 10 runs (368 atoms): 492 to 2,160 s each on 16 vCPUs (Intel Xeon)."]}